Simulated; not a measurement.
{"formula": "Sr3PbF8", "space_group": "I4/mmm", "property": "lattice thermal conductivity", "of": {"temperature_K": 300}, "method": {"name": "the phonons' Boltzmann equation with three-phonon, four-phonon and isotope scattering, and wave-like tunnelling between branches, on forces from r²SCAN", "program": "The DFT code, phono3py 4.13 and FourPhonon 1.3, with our own scripts for the force constants", "known_error": "In our test of r²SCAN near 300 K on 44 crystals that are bonded in three dimensions, it lay typically 13% above single crystals' measured values and 50% above polycrystals', and one in ten was off by a factor of 2."}, "notes": ["The crystal is taken as perfectly ordered, and any mixing of its elements on one kind of site, as in a solid solution, would usually lower the conductivity, and greatly if their masses differ widely.", "The conductivity is a mean over directions, for the perfect lattice as it is at 0 K, whether or not that survives to this temperature.", "The force constants were fitted to the forces in 76 randomly displaced supercells, with Born charges found by perturbation theory with r²SCAN.", "The strongest bonds set the cubic forces' share, which says little of a loosely held atom.", "The carriers' medians are weighted by the heat that each mode carries, and that of the free path needn't be the product of the other two. These medians follow whichever modes still carry the heat, so more scattering can raise them.", "Branches are counted from the lowest at each wavevector.", "The phonons' mesh has 810 wavevectors, and a listed mode's share of the heat is that of all its equivalent wavevectors together. The modes nearest Γ also stand for the longer waves that the mesh misses, so their shares, and those of the lowest frequencies, depend on the mesh.", "Tunnelling between branches is in the conductivity, and is left out of the shares of the heat and of the medians.", "An element's sites are numbered in the order in which the structure lists them.", "Wavevectors q are in the reciprocal axes of the conventional cell.", "The vibrations are calculated without spin–orbit coupling, which can shift them with such heavy atoms.", "The remaining notes are on the crystal's structure and ground state.", "Without spin–orbit coupling, the gap in r²SCAN of a halide of Tl or Pb is typically about 10% too narrow.", "With spin–orbit coupling a gap in r²SCAN is usually too narrow, so it needn't be nearer the real one than the gap without."], "values": {"conductivity_W_per_m_K": 3.3, "conductivity_by_axis_W_per_m_K": {"a": 3.3, "b": 3.3, "c": 3.1}, "isotopically_pure_conductivity_W_per_m_K": 3.3, "conductivity_in_100_nm_grains_W_per_m_K": 2.4, "conductivity_by_axis_within_one_100_nm_grain_W_per_m_K": {"a": 2.4, "b": 2.4, "c": 2.2}, "frequency_below_which_heat_is_carried_in_100_nm_grains_cm-1": {"50%": 59, "90%": 214}, "percent_of_heat_by_the_lowest_three_branches_in_100_nm_grains": 61, "lattice_thermal_diffusivity_mm2_per_s": 1.4, "isochoric_heat_capacity_MJ_per_m3_K": 2.31, "heat_carriers": {"median_free_path_nm": 31, "median_speed_km_per_s": 2.3, "median_lifetime_ps": 12, "percent_of_heat_capacity_that_carries_half_the_heat": 0.69}, "frequency_below_which_heat_is_carried_cm-1": {"50%": 43, "90%": 197}, "percent_of_heat_by_frequency_cm-1": {"0 to 25": 18, "25 to 50": 40, "50 to 75": 14, "75 to 100": 3, "100 to 125": 6, "125 to 150": 4, "150 to 175": 3, "175 to 200": 3, "200 to 225": 5, "over 225": 4}, "percent_of_heat_by_branch": {"1": 21, "2": 28, "3": 23, "4": 1, "5": 1, "6": 2, "7 to 36": 24}, "modes_that_carry_the_most_heat": [{"branch": 3, "at": "q = (1/9, 0, 0)", "equivalent_wavevectors": 4, "frequency_cm-1": 31, "speed_km_per_s": 4.7, "lifetime_ps": 42, "percent_of_heat": 6.5}, {"branch": 2, "at": "q = (1/9, 0, 1/5)", "equivalent_wavevectors": 8, "frequency_cm-1": 22, "speed_km_per_s": 2.5, "lifetime_ps": 77, "percent_of_heat": 5.4}, {"branch": 3, "at": "q = (1/9, 0, 1/5)", "equivalent_wavevectors": 8, "frequency_cm-1": 40, "speed_km_per_s": 4.4, "lifetime_ps": 18, "percent_of_heat": 3.9}, {"branch": 3, "at": "q = (0, 0, 1/5)", "equivalent_wavevectors": 2, "frequency_cm-1": 27, "speed_km_per_s": 4.7, "lifetime_ps": 43, "percent_of_heat": 2.8}, {"branch": 1, "at": "q = (1/9, 0, 0)", "equivalent_wavevectors": 4, "frequency_cm-1": 15, "speed_km_per_s": 2.4, "lifetime_ps": 65, "percent_of_heat": 2.6}, {"branch": 2, "at": "q = (1/9, 1/9, 0)", "equivalent_wavevectors": 4, "frequency_cm-1": 23, "speed_km_per_s": 2.5, "lifetime_ps": 70, "percent_of_heat": 2.5}, {"branch": 2, "at": "q = (1/9, 1/9, 1/5)", "equivalent_wavevectors": 8, "frequency_cm-1": 27, "speed_km_per_s": 2.4, "lifetime_ps": 40, "percent_of_heat": 2.3}, {"branch": 2, "at": "q = (1/9, 0, 0)", "equivalent_wavevectors": 4, "frequency_cm-1": 16, "speed_km_per_s": 2.4, "lifetime_ps": 54, "percent_of_heat": 2.2}], "heat_capacity_weighted_anharmonic_linewidth_percent_of_frequency": 3.9, "cubic_forces_at_classical_thermal_displacements_percent_of_harmonic": 23, "four_phonon_percent_of_heat_carrying_phonons_scattering": 9, "tunnelling_percent_of_conductivity": 13}, "structure": {"cell": {"a": 5.824, "c": 11.646}, "sites": [["Sr", "2a", 0, 0, 0], ["Sr", "4d", 0, 0.5, 0.25], ["Pb", "2b", 0, 0, 0.5], ["F", "16m", 0.247, 0.247, 0.1264]], "relaxed_in": "r²SCAN", "starting_structure": "a calculated one, made by putting other elements into a structure from the Materials Project or the Crystallography Open Database and relaxing it with the learned potential PET-OMat"}, "ground_state": {"method": "r²SCAN", "program": "dft", "energy_above_hull_meV_per_atom": 0, "magnetic_order": "none"}, "notes_on_the_results": {"notes": ["The conductivity would be 9% higher without four-phonon scattering, and unchanged in the relaxation-time approximation.", "Our own correction for the longest sound waves, which phono3py's mesh samples poorly, gives 13% of the conductivity.", "The grains' walls are taken to scatter every phonon. The conductivity in grains includes 0.41 W/(m K) of tunnelling, which was calculated again with the walls' scattering added to the modes' widths. The values by axis within one grain include tunnelling.", "Tunnelling isn't calculated again for the mean values without four-phonon scattering and with one isotope of each element, but is held at 0.41 W/(m K).", "By the fitted force constants, the lowest optical mode at Γ is 89 cm⁻¹, moving the atoms mostly along c, with 58% of its kinetic energy on Pb and 33% on Sr (31% on Sr1); and the lowest mode of the waves that double the cell, at the zone-boundary point q = (0, 0, 1), is 58 cm⁻¹, moving the atoms mostly perpendicular to c, with 76% of its kinetic energy on Pb and 15% on Sr (14% on Sr1). A mode can be low because its atoms are heavy, so these shares needn't show which atom is held most loosely.", "A separate calculation of its harmonic spectrum, by frozen waves, found no imaginary mode at its own wavevectors."]}, "run_times": {"this_property": ["Drawing of randomly displaced supercells: 1 s on 4 vCPUs (AMD EPYC).", "r²SCAN single point, 36 runs: from 7 s to 30 s (both of those: 60 atoms, 6 k-points) on 16 vCPUs, summing to 7.8 min.", "r²SCAN single point, 44 runs: from 14 s (36 atoms, 4 k-points) to 44 s (48 atoms, 6 k-points) on 4 vCPUs (Intel Xeon), summing to 20 min.", "r²SCAN DFPT permittivity and Born charges with their ground state (12 atoms, 75 k-points, further k-points of its own for the field's response): 8 s on 16 vCPUs (Intel Xeon).", "phono3py and FourPhonon, phonon Boltzmann transport with three-phonon scattering and randomly sampled four-phonon processes, after a fit of force constants to given forces (12 atoms, 810 three-phonon q-points): 4.1 min on 16 vCPUs (AMD EPYC).", "Together these used 4.5 vCPU-hours."]}}